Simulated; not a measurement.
{"formula": "La2Ag4InAl3", "space_group": "P-4m2", "property": "relaxed structure and formation energy", "method": {"name": "r²SCAN", "program": "dft", "known_error": "On alloys and other crystals with few anions or none in our tests, it missed measured formation enthalpies by 0.05 eV per atom and volumes by 1.5% on average. Its competing phases and elements may have used any of our builds. Put on one zero, their energies agreed within 0.13 meV per atom in nine of ten, but about one magnetic run in fifty ended in another state."}, "notes": ["A learned potential took the relaxation's first steps, and DFT finished it. No distortion of lower symmetry was looked for, except any that an order of spins or orbitals brings, so the crystal may be unstable against one.", "The hull is built from a list of measured and predicted phases of these elements, in the same method. Most of those were relaxed by a learned potential and then loosely by DFT, which in a few left the potential's cell as it was.", "In our tests the cohesive energies of 22 transition metals missed by 0.4 eV per atom on average, and a compound carries its elements' errors in proportion.", "The states at the Fermi level are averaged over about 0.1 eV.", "A label such as Ag1 counts that element's sites, in the structure's order.", "Our list of phases has no other structure of this formula, so none was compared."], "values": {"formation_energy_eV_per_atom": -0.376, "energy_above_hull_meV_per_atom": 51, "cohesive_energy_eV_per_atom": 3.63, "band_gap_eV": 0.0, "states_at_fermi_level_per_eV_per_atom": 0.62, "unenhanced_sommerfeld_coefficient_mJ_per_K2_per_mol_of_atoms": 1.47, "density_g_per_cm3": 6.79, "volume_Å3_per_atom": 22.12, "magnetic_order": "none", "dimensions_of_bonding": 3, "is_polar": false, "nearest_neighbours_Å": {"Ag–Al": 2.56, "Ag–In": 2.74, "La–Ag": 3.4}, "neighbours": {"La": "8 Ag (4 at 3.40 and 4 at 3.50 Å), 6 Al (4 at 3.42 and 2 at 3.61 Å) and 2 In at 3.61 Å", "Ag1 and Ag2": "4 Al at 2.63 Å, 4 Ag at 3.16 Å and 4 La at 3.50 Å [distorted cuboctahedron]", "Ag3": "3 Al (1 at 2.56 and 2 at 2.74 Å), 2 In at 2.74 Å and 4 La at 3.40 Å", "In": "4 Ag at 2.74 Å, 4 Al at 3.16 Å and 4 La at 3.61 Å [distorted cuboctahedron]", "Al1": "4 Ag at 2.74 Å, 4 In at 3.16 Å and 4 La at 3.61 Å [distorted cuboctahedron]", "Al2": "5 Ag (1 at 2.56 and 4 at 2.63 Å) and 4 La at 3.42 Å"}, "lowest_mixture_of_other_formulas": [{"formula": "La2Ag5Al5", "space_group": "Pmmm", "share_of_atoms": 0.4, "formation_energy_eV_per_atom": -0.394, "structure_is_from": "Alexandria"}, {"formula": "LaAg3Al2", "space_group": "Cmmm", "share_of_atoms": 0.4, "formation_energy_eV_per_atom": -0.359, "structure_is_from": "the Materials Project"}, {"formula": "La2AgIn3", "space_group": "P3m1", "share_of_atoms": 0.2, "formation_energy_eV_per_atom": -0.631, "structure_is_from": "our own calculations"}], "energy_above_that_mixture_meV_per_atom": 51}, "structure": {"cell": {"a": 4.473, "c": 11.054}, "sites": [["La", "2g", 0, 0.5, 0.2435], ["Ag", "1a", 0, 0, 0], ["Ag", "1b", 0.5, 0.5, 0], ["Ag", "2g", 0, 0.5, 0.6435], ["In", "1c", 0.5, 0.5, 0.5], ["Al", "1d", 0, 0, 0.5], ["Al", "2g", 0, 0.5, 0.8748]], "relaxed_in": "r²SCAN", "before_relaxation": {"source": "a calculated one from the Alexandria database", "space_group": "P-4m2", "cell": {"a": 4.513, "c": 11.018}, "sites": [["La", "2g", 0, 0.5, 0.2425], ["Ag", "1a", 0, 0, 0], ["Ag", "1b", 0.5, 0.5, 0], ["Ag", "2g", 0, 0.5, 0.6433], ["In", "1c", 0.5, 0.5, 0.5], ["Al", "1d", 0, 0, 0.5], ["Al", "2g", 0, 0.5, 0.8744]]}}, "notes_on_the_results": {"notes": ["The formation energy is relative to double hcp La, fcc Ag, tetragonal In and fcc Al.", "No lower state came from starting with parallel or opposed spins."]}, "run_times": {"relaxation_and_ground_state": ["The learned potential PET-MAD, first guess at the structure, which DFT may not use (10 atoms): 10 s on 4 vCPUs (Intel Xeon).", "r²SCAN single point, 9 runs: from 6 s (10 atoms, 144 k-points, light settings) to 65 s (20 atoms, 72 k-points, spin-polarised, light settings) on 4 vCPUs (AMD EPYC), summing to 4.4 min.", "r²SCAN single point, 2 runs (20 atoms, 72 k-points, spin-polarised, light settings): 25 s each on 16 vCPUs (AMD EPYC).", "r²SCAN relaxation (10 atoms, 196 k-points, 4 steps): 10 s on 16 vCPUs (AMD EPYC).", "r²SCAN single point with band energies (10 atoms, 196 k-points, bands at 121 k-points): 10 s on 16 vCPUs (AMD EPYC).", "Together these used 37 vCPU-minutes."]}}